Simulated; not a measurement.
{"formula": "Ag2HgGeSeS3", "space_group": "Cm", "property": "Seebeck coefficient against doping and temperature", "of": {"carriers": "holes"}, "method": {"name": "Boltzmann equation at a constant relaxation time, on r²SCAN's bands with spin–orbit coupling", "program": "The DFT code and BoltzTraP2 26.3.1", "known_error": "In our tests on 18 doped crystals with gaps under 1 eV in r²SCAN, it missed 76 measured coefficients by 24 μV/K in the median, and nine in ten by under 100."}, "notes": ["BoltzTraP2 interpolated the bands from 520 k-points that symmetry leaves distinct, and misses further points near the edges by about 1 meV.", "The undoped values hang on the gap, and the coefficient above all on the assumption that electrons and holes have the same relaxation time. At 300 K they hold only for a perfect crystal, since a real one's defects can outnumber so few carriers.", "Each mass is that of one parabolic band with as many holes and the same conductivity or Seebeck coefficient. Those are of the holes alone, and count the undoped crystal's own among them.", "The values without an axis are for grains of all orientations side by side. In so low a symmetry the axes are the conductivity's principal ones, which are found anew at each doping and temperature.", "While one sign of carrier conducts, the coefficient depends on how the relaxation time changes with energy, and not on its length. The second set of values has scattering in proportion to the density of states, which in doped crystals missed measurements by more, nearly always falling short, and sometimes had the wrong sign.", "Doping only moves the Fermi level in the static crystal's bands, which is crude at 10²¹ per cm³. Phonon drag and polarons are left out, and whether the crystal can be so doped or so heated isn't calculated.", "The remaining notes are on the crystal's structure and ground state.", "r²SCAN puts Cu's and Ag's filled d levels too high, so such a compound's gap is typically 0.6 to 1.1 eV too narrow, and can close."], "caution": "Some of these results are doubtful; see the notes after them.", "structure": {"cell": {"a": 8.126, "b": 7.978, "c": 7.123, "beta": 124.17}, "sites": [["Ag", "4b", 0, 0.2253, 0], ["Hg", "2a", 0.4688, 0, 0.4895], ["Ge", "2a", 0.9711, 0, 0.4808], ["Se", "2a", 0.3238, 0, 0.7404], ["S", "2a", 0.8569, 0, 0.7018], ["S", "4b", 0.369, 0.2762, 0.2513]], "relaxed_in": "r²SCAN", "starting_structure": "a calculated one from the Open Quantum Materials Database"}, "values": {"net_doping_per_cm3": [1e+18, 1e+19, 1e+20, 1e+21], "seebeck_coefficient_microvolt_per_K": {"300 K": [624, 427, 239, 81], "600 K": [11, 493, 322, 139], "900 K": [-150, 85, 353, 175]}, "seebeck_coefficient_with_scattering_by_density_of_states_microvolt_per_K": {"300 K": [513, 328, 160, 54], "600 K": [-362, -287, 232, 96], "900 K": [-193, -257, -172, 118]}, "seebeck_coefficient_by_axis_microvolt_per_K": {"best conducting": {"300 K": [620, 423, 236, 76], "600 K": [183, 495, 313, 126], "900 K": [-77, 202, 343, 156]}, "second": {"300 K": [621, 425, 239, 89], "600 K": [-181, 493, 334, 156], "900 K": [-206, -45, 366, 196]}, "third": {"300 K": [648, 451, 256, 93], "600 K": [-93, 481, 347, 168], "900 K": [-180, 7, 374, 212]}}, "conductivity_over_relaxation_time_1e18_per_ohm_m_s": {"300 K": [0.029, 0.28, 2.7, 23], "600 K": [0.073, 0.24, 2.3, 21], "900 K": [0.67, 0.48, 2.0, 18]}, "conductivity_over_relaxation_time_by_axis_1e18_per_ohm_m_s": {"best conducting": {"300 K": [0.059, 0.58, 5.5, 45], "600 K": [0.1, 0.47, 4.5, 38], "900 K": [0.77, 0.69, 3.7, 32]}, "second": {"300 K": [0.017, 0.17, 1.6, 14], "600 K": [0.063, 0.15, 1.4, 13], "900 K": [0.7, 0.41, 1.3, 12]}, "third": {"300 K": [0.01, 0.1, 1.1, 9.9], "600 K": [0.053, 0.11, 1.0, 10], "900 K": [0.54, 0.35, 1.0, 10]}}, "undoped_seebeck_coefficient_microvolt_per_K": {"300 K": -522, "600 K": -244, "900 K": -164}, "undoped_seebeck_coefficient_with_scattering_by_density_of_states_microvolt_per_K": {"300 K": -657, "600 K": -295, "900 K": -184}, "undoped_seebeck_coefficient_by_axis_microvolt_per_K": {"best conducting": {"300 K": -371, "600 K": -158, "900 K": -102}, "second": {"300 K": -649, "600 K": -310, "900 K": -210}, "third": {"300 K": -578, "600 K": -280, "900 K": -189}}, "undoped_conductivity_over_relaxation_time_1e18_per_ohm_m_s": {"300 K": 0.00066, "600 K": 0.11, "900 K": 0.73}, "undoped_conductivity_over_relaxation_time_by_axis_1e18_per_ohm_m_s": {"best conducting": {"300 K": 0.00077, "600 K": 0.13, "900 K": 0.82}, "second": {"300 K": 0.00069, "600 K": 0.12, "900 K": 0.77}, "third": {"300 K": 0.00053, "600 K": 0.092, "900 K": 0.59}}, "undoped_carriers_of_each_sign_per_cm3": {"300 K": 2500000000000000.0, "600 K": 5.1e+17, "900 K": 3.9e+18}, "fermi_level_below_the_valence_band_top_eV": {"300 K": [-0.12, -0.05, 0.01, 0.12], "600 K": [-0.29, -0.18, -0.06, 0.1], "900 K": [-0.39, -0.32, -0.15, 0.06]}, "conductivity_mass_in_electron_masses": {"300 K": [0.98, 0.99, 1.0, 1.2], "600 K": [1.2, 1.2, 1.2, 1.4], "900 K": [1.4, 1.4, 1.4, 1.6]}, "seebeck_mass_in_electron_masses": {"300 K": [2.7, 2.8, 2.9, 2.8], "600 K": [2.8, 2.8, 2.8, 2.7], "900 K": [2.7, 2.7, 2.7, 2.6]}, "highest_power_factor_over_relaxation_time_1e10_W_per_m_K2_s": {"300 K": 20, "600 K": 41, "900 K": 56}, "doping_at_that_power_factor_per_cm3": {"300 K": 4e+20, "600 K": 7e+20, "900 K": 1e+21}, "seebeck_coefficient_at_that_power_factor_microvolt_per_K": {"300 K": 147, "600 K": 165, "900 K": 175}, "gap_of_these_bands_eV": 0.42}, "ground_state": {"method": "r²SCAN", "program": "dft", "energy_above_hull_meV_per_atom": 14, "magnetic_order": "none"}, "notes_on_the_results": {"notes": ["The undoped crystal's own electrons and holes change the coefficient by 10 μV/K or more up to 10¹⁹ per cm³ at 600 K and up to 10²⁰ at 900 K, and the second set's often at heavier doping and lower temperature too. Those values, of which some even have their sign reversed, hang on the gap, and on giving electrons and holes the same relaxation time. r²SCAN usually makes a gap too narrow. HSE06 gives these bands a gap of 1.04 eV.", "The bands have a gap of 0.42 eV, against a gap of 0.43 eV without spin–orbit coupling.", "Within 0.3 eV of their top, the valence bands have maxima at Γ (one valley), at a point near k = (0.86, 0, −0.23) (2 valleys, with one spin, 0.01 eV lower) and at the zone-boundary point k = (1, 0, −0.5) (one valley, with one spin, 0.04 eV lower). Here k is in the reciprocal axes of the conventional cell. Valleys with a barrier of under 15 meV between them count as one. Where the coupling parts the spins, a valley that is named for a point may lie beside it.", "The highest power factor is sought among the dopings of 10¹⁷ to 10²¹ per cm³ that give the coefficient the carriers' own sign, and leave the Fermi level within 0.5 eV of the gap. At 900 K it is still rising at one of those limits."]}, "run_times": {"this_property": ["r²SCAN+SOC single point with band energies, 4 runs (8 atoms, 100 k-points): from 22 s (bands at 33 k-points) to 62 s (bands at 196 k-points) on 16 vCPUs (AMD EPYC), summing to 2.7 min.", "BoltzTraP2, band interpolation and Boltzmann transport (8 atoms, 10 bands, 520 irreducible k-points): 33 s on 4 vCPUs (AMD EPYC).", "BoltzTraP2, band interpolation and search for valleys (8 atoms, 10 bands, 520 irreducible k-points): 28 s on 4 vCPUs (AMD EPYC).", "Together these used 48 vCPU-minutes."]}}